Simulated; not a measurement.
{"formula": "MgPt15Zn4", "space_group": "P4/mmm", "property": "electric field gradients and quadrupole couplings", "method": {"name": "r²SCAN", "program": "dft", "known_error": "These runs use's own PAW data, which differ from the ground state's."}, "notes": ["The gradients are for atoms at rest. Vzz is the tensor's principal value of largest size. A coupling is the size of eQVzz/h, for the isotope's tabulated quadrupole moment Q (Stone, IAEA, INDC(NDS)-0833, 2021). A site's number counts its element's sites in the structure's order.", "Spin–orbit coupling is left out, which can move the gradients at and beside Pt. In our tests it moved some heavy elements' by next to nothing, and Bi's in Bi₂Se₃ by over half."], "caution": "Some of these results are doubtful; see the notes after them.", "values": {"sites": {"Mg": {"Vzz_1e21_V_per_m2": 0.0}, "Pt1": {"Vzz_1e21_V_per_m2": -11.2, "asymmetry": 0.0, "Vzz_axis": "along c"}, "Pt2": {"Vzz_1e21_V_per_m2": -8.04, "asymmetry": 0.03, "Vzz_axis": "at right angles to c"}, "Pt3": {"Vzz_1e21_V_per_m2": -7.22, "asymmetry": 0.0, "Vzz_axis": "along c"}, "Pt4": {"Vzz_1e21_V_per_m2": -7.79, "asymmetry": 0.0, "Vzz_axis": "along c"}, "Pt5": {"Vzz_1e21_V_per_m2": -8.85, "asymmetry": 0.12, "Vzz_axis": "at right angles to c"}, "Pt6": {"Vzz_1e21_V_per_m2": -7.79, "asymmetry": 0.04, "Vzz_axis": "at right angles to c"}, "Zn1": {"Vzz_1e21_V_per_m2": null}, "Zn2": {"Vzz_1e21_V_per_m2": 0.01}}}, "structure": {"cell": {"a": 3.903, "c": 19.496}, "sites": [["Mg", "1a", 0, 0, 0], ["Pt", "1c", 0.5, 0.5, 0], ["Pt", "2e", 0, 0.5, 0.5], ["Pt", "2h", 0.5, 0.5, 0.2009], ["Pt", "2h", 0.5, 0.5, 0.4004], ["Pt", "4i", 0, 0.5, 0.1018], ["Pt", "4i", 0, 0.5, 0.3007], ["Zn", "2g", 0, 0, 0.2019], ["Zn", "2g", 0, 0, 0.4004]], "relaxed_in": "r²SCAN", "starting_structure": "a calculated one from the Alexandria database"}, "ground_state": {"method": "r²SCAN", "program": "dft", "energy_above_hull_meV_per_atom": 0, "magnetic_order": "none"}, "notes_on_the_results": {"notes": ["In 10²¹ V/m², Vzz comes out as +0.01 (asymmetry 0.00) at Zn1. That isn't given as a value, since it changes much with the k-points.", "At Pt2, a coarser mesh of k-points changes the gradient by 6%.", "At Pt3, a coarser mesh of k-points changes the gradient by 6%.", "By Löwdin's projections in the DFT code, Pt1's d orbitals hold 9.10 electrons, and dxy + dx²−y² − (dxz + dyz)/2 − dz² is +0.14, with z along the axis of Vzz; Pt2's d orbitals hold 9.05 electrons, and dxy + dx²−y² − (dxz + dyz)/2 − dz² is +0.11, with z along the axis of Vzz; Pt5's d orbitals hold 9.07 electrons, and dxy + dx²−y² − (dxz + dyz)/2 − dz² is +0.13, with z along the axis of Vzz. These counts move charge from anions to cations, so they compare only between sites with like neighbours, and to about 0.03 electron. A positive imbalance makes Vzz more positive, but uneven p orbitals, which aren't counted, often outweigh it.", "At Mg, Vzz is under 0.005 in size, and is counted as zero.", "The gradient at Pt1, Pt2, Pt3, Pt4, Pt5 and Pt6 is what is left of large parts that cancel.", "At Zn2, a coarser mesh of k-points may change the gradient by up to a quarter, or by 0.04 × 10²¹ V/m² where it is small.", "We haven't compared a gradient at Pt1, Pt2, Pt3, Pt4, Pt5 and Pt6 with measurement, so the known error doesn't cover it.", "At Zn2 the asymmetry comes out as 0.00, and 67Zn's coupling and highest NQR line as 0.022 and 0.007 MHz. Only Vzz is given as a value, and it shows only that the gradient is near zero, since in a metal so small a one may be mostly the k-mesh's noise."]}, "run_times": {"this_property": ["r²SCAN single point with electric field gradients (20 atoms, 676 k-points): 3.0 min on 4 vCPUs (Intel Xeon).", "r²SCAN single point with electric field gradients on a coarser k-mesh as a check (20 atoms, 324 k-points): 56 s on 4 vCPUs (Intel Xeon).", "r²SCAN single point (20 atoms, 864 k-points): 46 s on 16 vCPUs (Intel Xeon).", "Together these used 28 vCPU-minutes."]}}